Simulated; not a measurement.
{"formula": "Ba2NiWO6", "space_group": "Fm-3m", "property": "sound speeds, the Debye temperature, and rough estimates of the thermal conductivity", "method": {"name": "Christoffel's equation for sound, starting from the crystal as relaxed in vdW-DF-cx", "program": "VASP 6.6.1", "run_in": "vdW-DF-cx", "by_quantity": ["Debye temperature, longitudinal speed of sound, transverse speed of sound: vdW-DF-cx, from the elastic constants"], "in_general": "The elastic constants, from strained cells in the ground state's own method, give the speeds and the Debye temperature. Cahill's model gives the conductivity of a glass, and Slack's formula a rough one for the crystal, with no scattering calculated and the anharmonicity guessed from Poisson's ratio. In our test on 51 measured crystals, with r²SCAN's elastic constants, Slack's was typically off by a factor of 2.6, either way. The ground state's own program gives the stresses. Our own scripts fit the elastic constants to them, and apply the published formulas."}, "values": {"longitudinal_sound_speed_of_a_polycrystal_in_km/s": 5.57, "shear_sound_speed_of_a_polycrystal_in_km/s": 3.1, "Debye_mean_of_the_sound_speeds_in_km/s": 3.44, "highest_sound_speed_in_any_direction_in_km/s": 5.74, "lowest_sound_speed_in_any_direction_in_km/s": 2.78, "acoustic_impedance_of_a_polycrystal_in_MRayl": 43.9, "Debye_temperature_from_the_elastic_constants_in_K": 436, "least_lattice_thermal_conductivity_at_300_K_by_Cahill's_model_in_W/(m_K)": 1.04, "lattice_thermal_conductivity_at_300_K_by_Slack's_formula_in_W/(m_K)": 10.1}, "structure": {"cell": {"a": 8.026}, "sites": [["Ba", "8c", 0.25, 0.25, 0.25], ["Ni", "4a", 0, 0, 0], ["W", "4b", 0.5, 0.5, 0.5], ["O", "24e", 0.2592, 0, 0]], "relaxed_in": "vdW-DF-cx", "starting_structure": "a measured one from the Crystallography Open Database"}, "notes_on_the_results": {"notes": ["Sound, from the elastic constants by VASP's vdW-DF-cx: in a polycrystal 5.57 km/s lengthwise and 3.10 in shear, from a bulk modulus of 144 GPa, a shear modulus of 75.5 GPa and a density of 7.88 g/cm³. Its acoustic impedance is 43.9 MRayl.", "The three waves' speeds in km/s are 5.34, 3.32 and 3.32 along a. Over all directions they range from 2.78 to 5.74.", "Debye temperature: 436 K, from a mean speed of 3.44 km/s, which is over the single crystal's directions and weights the slowest waves most.", "Cahill's model gives 1.04 W/(m K) at 300 K for the conductivity that its lattice would have as a glass, which is roughly the least that it could have.", "Slack's formula gives 10 W/(m K) at 300 K, for 10 atoms in the primitive cell and a Grüneisen parameter of 1.63, which is only guessed from Poisson's ratio, 0.28. No scattering of phonons was calculated."]}, "run_times": {"this_calculation": ["The learned potential PET-OMat, finite-difference Hessian to precondition DFT's relaxation, 5 runs (20 atoms): 11 to 12 s each on 4 vCPUs (Intel Xeon), summing to 56 s.", "VASP, vdW-DF-cx relaxation in a fixed cell for the elastic constants, 5 runs (20 atoms, 108 k-points, spin-polarised, 3 steps): 18 to 25 min each on 32 vCPUs, summing to 1.7 h.", "Together these used 53 vCPU-hours."]}}